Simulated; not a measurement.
{"formula": "Ba2MnZn2As2O2", "space_group": "I4/mmm", "property": "surface energy and work function", "of": {"face": "(1 0 3)", "terminations": ["MnO, with Ba at 0.80 Å beneath it as cut", "Ba, with Zn at 0.08 Å beneath it as cut"]}, "method": {"name": "r²SCAN on a slab", "program": "dft", "known_error": "In our r²SCAN tests on four faces of Fe and Ni, work functions were 0.25 to 1.0 eV too low, and Fe's mean surface energy matched measurement; other magnets' are untested."}, "notes": ["Those differ slightly, which adds to the error of any difference between the runs, and can by itself fail a check.", "The slab was started in the crystal's magnetic order, and no other was tried at the face.", "The surface stress is rough: in our test on one face of a metal, it went from 0.8 to 1.9 N/m with the mesh and the thickness.", "The moments are sizes, for each element's outermost atoms, however deep those lie. Each is within a sphere whose radius is about 0.4 of its atom's shortest bond, so a change in that bond at the face changes the value by that alone.", "The slab's two sides differ, so its energy and stress are their means, and any pair of numbers is in the order of the terminations.", "The slab is bare and stoichiometric. A learned potential (PET-OMat) chose its cut and starting positions, from which r²SCAN relaxed it, with its middle held. A reconstruction may have been missed, and no other thickness was tried.", "The remaining notes are on the crystal's structure and ground state.", "r²SCAN can give a metal moments that are too large, or that the real one lacks, and can choose the wrong order."], "caution": "The crystal's structure or ground state is in some doubt; see the notes after the results.", "values": {"mean_surface_energy_J_per_m2": 0.7, "work_function_eV": [2.3, 1.75], "mean_tensile_surface_stress_averaged_over_directions_N_per_m": 1.0, "outer_atoms_move_out_from_slab_middle_A": [{"Mn": -0.3, "O": -0.17}, {"Ba": -0.17}], "moment_within_spheres_of_topmost_atoms_μB": [{"Mn": 4.01}, {"Mn": 3.85}], "their_moment_within_spheres_in_the_crystal_μB": [{"Mn": 3.99}, {"Mn": 3.99}]}, "structure": {"cell": {"a": 4.223, "c": 19.507}, "sites": [["Ba", "4e", 0, 0, 0.4089], ["Mn", "2a", 0, 0, 0], ["Zn", "4d", 0, 0.5, 0.25], ["As", "4e", 0, 0, 0.1751], ["O", "4c", 0, 0.5, 0]], "relaxed_in": "r²SCAN", "starting_structure": "a calculated one from the Materials Project", "slab": {"atoms": 54, "thickness_A": 10.6, "surface_cell": {"a": 4.22, "b": 23.26, "gamma": 90.0}}}, "ground_state": {"method": "r²SCAN", "program": "dft", "energy_above_hull_meV_per_atom": 6, "magnetic_order": "antiferromagnetic", "kind_of_order_is_decided_in_this_method": false}, "notes_on_the_results": {"notes": ["The cut breaks 8.1 Ba–As (3.41 Å), 4.1 Ba–O (2.76 Å), 4.1 Zn–As (2.57 Å), 4.1 Zn–Zn (2.99 Å) and 2.0 Mn–O (2.11 Å) bonds per nm², besides 2.0 Mn–As (3.41 Å) contacts, for the two new faces together.", "Another cut of this face gives 0.69 J/m².", "The remaining notes are on the crystal's structure and ground state.", "The magnetic order is undecided, since the lowest states are too close to rank with confidence."]}, "run_times": {"this_property": ["The learned potential PET-OMat, first guess at the structure, which DFT may not use (18 atoms): 9 s on 4 vCPUs (AMD EPYC).", "The learned potential PET-OMat, screening and relaxations of candidate slabs, 4 runs: from 31 s (at most 96 atoms, 1 face) to 4.6 min (at most 96 atoms, 12 faces) on 16 vCPUs, summing to 7.1 min.", "r²SCAN relaxation in a fixed cell, 4 runs (54 atoms, 18 k-points, spin-polarised, cell with vacuum): from 3.3 min to 7.2 min (both of those: 5 steps) on 16 vCPUs (AMD EPYC), summing to 21 min.", "r²SCAN single point, 7 runs (spin-polarised): from 53 s (18 atoms, 624 k-points) to 6.2 min (54 atoms, 39 k-points, cell with vacuum) on 16 vCPUs (AMD EPYC), summing to 24 min.", "r²SCAN relaxation in a fixed cell (36 atoms, 49 k-points, spin-polarised, cell with vacuum, 5 steps): 11 min on 16 vCPUs (AMD EPYC).", "r²SCAN single point (36 atoms, 100 k-points, spin-polarised, cell with vacuum): 10 min on 16 vCPUs (AMD EPYC).", "Together these used 20 vCPU-hours.", "These runs were for 5 cuts of its faces together."]}}